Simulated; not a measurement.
{"formula": "Nb4Rh", "space_group": "R-3m", "property": "electric field gradients and quadrupole couplings", "method": {"name": "r²SCAN", "program": "dft", "known_error": "In our tests on 74 crystals, 83 quadrupole couplings of various elements lay typically 10% from the measured ones, and within 25% four times in five, though small ones can be far off."}, "notes": ["The gradients are for atoms at rest. Vzz is the tensor's principal value of largest size. A coupling is the size of eQVzz/h, for the isotope's tabulated quadrupole moment Q (Stone, IAEA, INDC(NDS)-0833, 2021). A site's number counts its element's sites in the structure's order."], "caution": "Some of these results are doubtful; see the notes after them.", "structure": {"cell": {"a": 4.604, "c": 13.927}, "sites": [["Nb", "6c", 0, 0, 0.1981], ["Nb", "6c", 0, 0, 0.4], ["Rh", "3a", 0, 0, 0]], "relaxed_in": "r²SCAN", "starting_structure": "a calculated one from the Alexandria database"}, "values": {"sites": {"Nb1": {"Vzz_1e21_V_per_m2": 0.81, "asymmetry": 0.0, "Vzz_axis": "along c (along its bonds to Nb and Rh)", "isotope": "93Nb", "quadrupole_coupling_size_MHz": 6.27, "highest_NQR_line_MHz": 1.04}, "Nb2": {"Vzz_1e21_V_per_m2": 1.57, "asymmetry": 0.0, "Vzz_axis": "along c (towards a neighbouring Nb)", "isotope": "93Nb", "quadrupole_coupling_size_MHz": 12.1, "highest_NQR_line_MHz": 2.02}, "Rh": {"Vzz_1e21_V_per_m2": 2.9, "asymmetry": 0.0}}}, "ground_state": {"method": "r²SCAN", "program": "dft", "energy_above_hull_meV_per_atom": 81, "magnetic_order": "none"}, "notes_on_the_results": {"notes": ["By Löwdin's projections, Nb1's d orbitals hold 4.38 electrons, and dxy + dx²−y² − (dxz + dyz)/2 − dz² is +0.14, with z along the axis of Vzz; Nb2's d orbitals hold 4.24 electrons, and dxy + dx²−y² − (dxz + dyz)/2 − dz² is −0.15, with z along the axis of Vzz. These counts move charge from anions to cations, so they compare only between sites with like neighbours, and to about 0.03 electron. A positive imbalance makes Vzz more positive, but uneven p orbitals, which aren't counted, often outweigh it.", "At Rh, a coarser mesh of k-points may change the gradient by up to a quarter, or by 0.04 × 10²¹ V/m² where it is small."]}, "run_times": {"this_property": ["r²SCAN single point with electric field gradients (5 atoms, 5,488 k-points): 9 s on 16 vCPUs (AMD EPYC).", "r²SCAN single point with electric field gradients (5 atoms, 2,646 k-points): 13 s on 4 vCPUs (AMD EPYC).", "r²SCAN single point (5 atoms, 11×11×11 k-mesh): 14 s on 4 vCPUs (AMD EPYC).", "Together these used 4.2 vCPU-minutes."]}}